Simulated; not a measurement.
{"material": "amorphous SiO₂/largely crystalline HfO₂ with an oxide layer of Sm, at 3.6×10¹⁴ cations/cm²", "family": "thinner and thicker dipole layers between amorphous silica and largely crystalline hafnia", "design": {"dopant": "Sm", "codopant": null, "share": 50, "cations": 4}, "added_cations_1e14_per_cm2": {"Sm": 3.63}, "method": "Learned potentials made this structure. NEP89 quenched the two films, and PET-MAD relaxed them, and then, with every mass set to 25 u, melted the middle of the stack at 5000 K, held it at 3200 K for 4.5 ps, cooled it to 1400 K in 9 ps and then to 100 K, and relaxed it. r²SCAN in our DFT code at 500 eV (PAW, Γ point, dipole correction) then relaxed it for up to 12 steps, towards 0.12 eV/Å. Atoms tagged 0 stayed where the potentials put them, and those tagged 2 moved as one body. The undoped stacks' and crystalline oxides' values were calculated beforehand in our DFT code, with the same PAW files. A threshold shift is the vacuum step of a blank, which is the same stack with a layer of HfO₂, less this stack's. The learned potential is poor for open 4f shells, so it melted Y in place of Sm, and only the DFT relaxation tells the two apart. There Sm is trivalent, with its 4f electrons held in the core, so their levels are left out of the gap. The blank's layer has as many cations as this one. What HSE06 adds to the blank is taken from a blank with eight. No cell was tested for whether bonds still join the silica to the hafnia.", "check_against_measurements": "At this dose the method failed its check. With La, Al and Y, mean shifts from the blank were 0.165 V off, where predicting no shift gives 0.166, though the three came out in the measured order. From the stack with no layer, which wasn't the check's zero, they were 0.05 V off. The measured values were interpolated or scaled from other doses, and the other elements and quantities are unchecked at this one. No measured shift was compared for Sm.", "limits": "There is no silicon channel, gate metal or fixed charge, and the layer was put at the interface by hand. The potentials have no explicit long-range electrostatics. PET-MAD's energies favour large dipoles more than r²SCAN's do, so it probably exaggerates differences between layers. The slab's free faces can set its gap. The melt's height is fixed by an assumed volume for each oxide, which the added thickness mostly repeats.", "note": "This is one small glass. Its step scatters from glass to glass by 0.6 to 1.2 V, depending on the layer, so only the mean of many is a prediction. A state's shares are as our DFT code divides it among the atoms, and another division would give other shares.", "caution": "Some of these results are doubtful; see the notes after them.", "zero_of_the_shifts": "The blank only adds HfO₂ to HfO₂, which should shift nothing, yet its vacuum step lies 0.21 ± 0.05 V from that of the stack with no layer, for an unknown cause. So the zero of these shifts is unsure by about that much, and those from the blank were mostly more negative than the measured ones.", "threshold_shift_of_all_cells_V": {"mean": -0.344, "standard_error": 0.074, "cells": 128, "mean_from_the_stack_with_no_layer": -0.13}, "r2SCAN": {"vacuum_step_hafnia_less_silica_eV": -1.585, "slab_gap_eV": 3.788, "highest_filled_state_shares": {"O": 0.95, "Si": 0.03, "Hf": 0.0, "Sm": 0.03}, "lowest_empty_state_shares": {"O": 0.41, "Si": 0.0, "Hf": 0.59, "Sm": 0.0}, "threshold_shift_V": -0.335, "largest_force_left_eV_per_angstrom": 0.098, "dopants": {"Sm": {"effective_coordination_number": 5.26, "oxygen_bond_angstrom": 2.345, "share_of_its_oxygens_on_Si": 0.5, "share_of_its_oxygens_on_Hf": 0.61}}, "Si_O_Si_bridges": 43, "oxygens_on_one_Si": 10, "O_O_bonds": 0}, "structure_from_the_learned_potentials": {"cell_angstrom": [10.5, 10.5, 28.0], "elements": "O O O O O O O O Si O Si O O O Si O Si O O Si O Si O O Si Si Si O O O Si O O O Si O Si O O O Si O O O O O O O O Si Si Si Si O Si O O O O Si O O Si O Si O Si O O O Si Si Hf O O Hf Hf O O O O Hf O O O O O Hf O Hf O O O O Hf O O Hf O Hf O Hf O O O O O O Hf O O O O Hf Hf Hf O Hf O O Hf O O O Hf O Hf O O O Hf Hf O O Hf O Hf O O O Hf O Hf O O O Sm O Sm O Sm O O Sm", "tags": "0010101011011011001010000001111001010101011010001010001011110011101010112121222212122121111211212112121222112222121121221121221221221121111212111111111111", "positions_angstrom": [[5.346, 7.885, 5.553], [6.791, 5.822, 5.954], [8.32, 9.845, 10.455], [0.037, 2.566, 6.769], [6.586, 7.825, 9.673], [3.437, 4.273, 8.188], [7.478, 3.516, 12.378], [1.665, 0.792, 5.801], [2.685, 8.076, 13.116], [6.758, 1.543, 10.172], [1.586, 2.216, 6.563], [7.263, 4.885, 10.054], [8.343, 7.885, 13.871], [2.336, 8.826, 7.299], [7.938, 0.713, 9.527], [2.099, 3.372, 10.292], [7.77, 0.373, 6.402], [4.191, 5.452, 5.93], [5.716, 5.53, 12.219], [1.474, 7.513, 7.776], [5.262, 3.342, 11.113], [8.383, 5.905, 6.223], [7.542, 0.557, 7.997], [5.347, 9.317, 7.75], [9.937, 8.491, 6.013], [5.214, 8.133, 8.864], [2.143, 9.734, 5.938], [9.919, 7.343, 10.733], [4.7, 0.662, 11.442], [1.42, 8.113, 12.103], [9.736, 0.135, 10.958], [5.153, 6.782, 7.949], [8.458, 3.424, 8.088], [0.756, 2.963, 12.456], [2.932, 2.97, 9.003], [3.606, 9.342, 12.743], [5.375, 6.476, 6.352], [5.497, 2.998, 14.262], [8.534, 5.994, 7.848], [6.201, 9.17, 12.311], [9.028, 3.075, 6.59], [7.335, 4.523, 14.884], [9.822, 4.869, 9.893], [8.937, 9.77, 6.103], [8.977, 5.719, 12.39], [9.098, 7.178, 5.476], [3.725, 9.862, 5.497], [1.899, 6.135, 6.996], [9.403, 1.371, 9.921], [8.52, 4.809, 8.959], [4.758, 9.544, 11.62], [2.922, 4.879, 6.757], [5.168, 9.394, 6.121], [10.449, 7.977, 7.468], [7.043, 3.189, 13.916], [0.84, 8.941, 5.234], [4.348, 8.778, 10.17], [0.48, 9.768, 10.397], [9.604, 0.413, 12.53], [1.815, 3.951, 11.787], [6.382, 10.398, 5.688], [2.355, 1.893, 7.949], [0.832, 8.204, 10.627], [4.246, 2.053, 9.288], [5.22, 1.85, 10.518], [8.192, 1.866, 5.894], [4.221, 5.423, 13.042], [2.261, 3.598, 5.965], [1.635, 7.488, 9.399], [8.988, 4.465, 5.739], [10.074, 5.745, 11.238], [6.484, 4.332, 11.387], [3.969, 2.388, 22.341], [1.405, 1.145, 14.454], [2.68, 4.141, 22.711], [7.733, 5.957, 18.471], [1.304, 4.14, 21.241], [0.181, 9.39, 20.944], [7.961, 5.883, 20.75], [7.956, 9.385, 20.75], [0.135, 8.914, 16.756], [3.966, 9.388, 22.342], [3.773, 1.248, 18.538], [5.434, 5.889, 20.943], [5.12, 7.638, 22.762], [8.981, 3.11, 17.826], [2.708, 9.388, 20.758], [10.24, 1.994, 13.854], [7.944, 1.904, 14.322], [3.141, 9.929, 18.666], [4.389, 5.41, 14.639], [7.926, 7.637, 22.702], [6.113, 2.544, 16.855], [6.151, 5.86, 17.13], [1.303, 7.641, 21.243], [0.805, 5.965, 16.105], [2.675, 0.638, 22.712], [6.75, 9.365, 18.27], [3.341, 6.87, 17.589], [3.971, 5.888, 22.339], [9.2, 0.402, 18.312], [6.555, 4.14, 21.236], [7.132, 9.91, 16.404], [10.366, 7.641, 22.766], [5.122, 4.139, 22.763], [2.678, 7.641, 22.714], [1.28, 8.011, 19.014], [6.428, 4.316, 19.192], [9.214, 9.388, 22.334], [2.711, 5.892, 20.757], [0.184, 2.391, 20.945], [5.43, 9.39, 20.946], [10.062, 3.677, 15.051], [9.216, 2.389, 22.334], [5.436, 4.298, 15.887], [0.955, 0.366, 16.14], [5.117, 0.64, 22.765], [5.261, 2.476, 18.616], [7.924, 0.641, 22.699], [10.364, 0.639, 22.763], [1.795, 7.626, 16.559], [2.501, 9.708, 16.82], [7.927, 4.142, 22.711], [8.507, 7.939, 18.454], [6.547, 0.64, 21.233], [7.958, 2.397, 20.75], [10.116, 9.098, 18.666], [0.187, 5.891, 20.95], [10.369, 4.138, 22.765], [4.846, 9.169, 18.167], [1.301, 0.64, 21.241], [9.216, 5.887, 22.336], [8.963, 5.583, 16.998], [4.245, 4.141, 17.73], [6.55, 7.64, 21.233], [6.513, 0.756, 19.05], [4.658, 5.934, 18.582], [6.247, 7.34, 19.149], [1.08, 5.413, 11.676], [2.709, 2.386, 20.759], [0.061, 4.282, 16.942], [5.432, 2.39, 20.945], [10.362, 2.101, 18.854], [1.143, 0.42, 19.158], [3.21, 4.237, 12.557], [3.557, 6.813, 12.632], [7.596, 7.701, 11.478], [0.738, 3.985, 18.952], [9.059, 5.94, 14.646], [2.187, 8.014, 14.637], [7.864, 9.869, 14.238], [9.585, 0.46, 15.339], [0.806, 2.137, 17.056], [8.031, 1.507, 16.687]]}, "structure_after_r2SCAN": {"cell_angstrom": [10.5, 10.5, 28.0], "elements": "O O O O O O O O Si O Si O O O Si O Si O O Si O Si O O Si Si Si O O O Si O O O Si O Si O O O Si O O O O O O O O Si Si Si Si O Si O O O O Si O O Si O Si O Si O O O Si Si Hf O O Hf Hf O O O O Hf O O O O O Hf O Hf O O O O Hf O O Hf O Hf O Hf O O O O O O Hf O O O O Hf Hf Hf O Hf O O Hf O O O Hf O Hf O O O Hf Hf O O Hf O Hf O O O Hf O Hf O O O Sm O Sm O Sm O O Sm", "tags": "0010101011011011001010000001111001010101011010001010001011110011101010112121222212122121111211212112121222112222121121221121221221221121111212111111111111", "positions_angstrom": [[5.346, 7.885, 5.553], [6.791, 5.822, 5.954], [8.373, 9.859, 10.42], [0.037, 2.566, 6.769], [6.61, 7.858, 9.612], [3.437, 4.273, 8.188], [7.565, 3.481, 12.265], [1.665, 0.792, 5.801], [2.77, 8.091, 13.058], [6.821, 1.588, 10.154], [1.586, 2.216, 6.563], [7.287, 4.944, 10.048], [8.467, 7.834, 13.761], [2.336, 8.826, 7.299], [7.982, 0.727, 9.508], [2.15, 3.34, 10.318], [7.77, 0.373, 6.402], [4.191, 5.452, 5.93], [5.82, 5.533, 12.208], [1.474, 7.513, 7.776], [5.289, 3.358, 11.069], [8.383, 5.905, 6.223], [7.542, 0.557, 7.997], [5.347, 9.317, 7.75], [9.937, 8.491, 6.013], [5.214, 8.133, 8.864], [2.143, 9.734, 5.938], [9.998, 7.315, 10.696], [4.775, 0.663, 11.383], [1.498, 8.13, 12.057], [9.821, 0.117, 10.845], [5.153, 6.782, 7.949], [8.458, 3.424, 8.088], [0.844, 3.07, 12.473], [2.932, 2.97, 9.003], [3.659, 9.382, 12.718], [5.375, 6.476, 6.352], [5.665, 2.974, 14.171], [8.534, 5.994, 7.848], [6.238, 9.148, 12.281], [9.028, 3.075, 6.59], [7.535, 4.455, 14.798], [9.87, 4.845, 9.831], [8.937, 9.77, 6.103], [9.11, 5.614, 12.326], [9.098, 7.178, 5.476], [3.725, 9.862, 5.497], [1.899, 6.135, 6.996], [9.472, 1.365, 9.832], [8.52, 4.809, 8.959], [4.809, 9.553, 11.59], [2.922, 4.879, 6.757], [5.168, 9.394, 6.121], [10.449, 7.977, 7.468], [7.212, 3.15, 13.816], [0.84, 8.941, 5.234], [4.355, 8.762, 10.171], [0.545, 9.731, 10.277], [9.766, 0.408, 12.412], [1.925, 4.002, 11.778], [6.382, 10.398, 5.688], [2.355, 1.893, 7.949], [0.9, 8.185, 10.585], [4.274, 2.065, 9.249], [5.266, 1.864, 10.463], [8.192, 1.866, 5.894], [4.332, 5.458, 13.036], [2.261, 3.598, 5.965], [1.703, 7.449, 9.38], [8.988, 4.465, 5.739], [10.181, 5.712, 11.164], [6.527, 4.314, 11.355], [4.33, 2.284, 22.202], [1.627, 1.058, 14.274], [3.041, 4.037, 22.572], [8.018, 5.845, 18.356], [1.665, 4.036, 21.102], [0.542, 9.287, 20.806], [8.322, 5.78, 20.612], [8.317, 9.281, 20.611], [0.387, 8.818, 16.645], [4.327, 9.284, 22.203], [4.064, 1.132, 18.379], [5.796, 5.785, 20.804], [5.481, 7.534, 22.623], [9.323, 3.103, 17.857], [3.068, 9.285, 20.62], [10.423, 1.909, 13.764], [8.129, 1.867, 14.177], [3.436, 9.811, 18.502], [4.544, 5.411, 14.624], [8.286, 7.533, 22.564], [6.319, 2.489, 16.739], [6.433, 5.775, 17.021], [1.664, 7.537, 21.104], [1.119, 5.852, 15.985], [3.036, 0.535, 22.574], [7.048, 9.282, 18.157], [3.652, 6.814, 17.492], [4.332, 5.784, 22.2], [9.525, 0.327, 18.232], [6.916, 4.036, 21.097], [7.386, 9.858, 16.325], [10.727, 7.537, 22.627], [5.483, 4.035, 22.625], [3.038, 7.537, 22.575], [1.596, 7.923, 18.84], [6.749, 4.214, 19.062], [9.575, 9.284, 22.195], [3.072, 5.788, 20.619], [0.545, 2.287, 20.806], [5.791, 9.287, 20.807], [10.219, 3.508, 15.069], [9.577, 2.286, 22.196], [5.64, 4.252, 15.81], [1.218, 0.244, 15.95], [5.478, 0.536, 22.627], [5.511, 2.387, 18.511], [8.285, 0.537, 22.56], [10.725, 0.536, 22.624], [2.05, 7.531, 16.513], [2.775, 9.606, 16.673], [8.288, 4.038, 22.573], [8.805, 7.856, 18.33], [6.908, 0.536, 21.095], [8.319, 2.294, 20.612], [10.399, 9.022, 18.553], [0.548, 5.788, 20.811], [10.73, 4.034, 22.626], [5.152, 9.071, 18.036], [1.662, 0.536, 21.102], [9.577, 5.784, 22.198], [9.293, 5.512, 16.934], [4.505, 4.087, 17.679], [6.911, 7.536, 21.094], [6.816, 0.684, 18.917], [4.945, 5.877, 18.506], [6.559, 7.253, 19.033], [1.208, 5.457, 11.578], [3.07, 2.282, 20.62], [0.383, 4.186, 16.86], [5.793, 2.287, 20.806], [10.734, 2.0, 18.743], [1.486, 0.312, 19.038], [3.309, 4.284, 12.557], [3.685, 6.849, 12.597], [7.625, 7.549, 11.453], [1.157, 3.859, 18.833], [9.328, 5.932, 14.598], [2.272, 7.996, 14.569], [7.91, 9.853, 14.097], [9.824, 0.384, 15.212], [1.079, 2.01, 16.905], [8.341, 1.536, 16.596]]}, "notes_on_the_results": {"known_limit": "Where our DFT code holds a lanthanide's 4f shell in the core, it uses pslibrary's PAW files with an added f projector. That projector was set by agreement with VASP, so a repeat in VASP isn't wholly independent. "}, "run_times": ["melt and quench of 2 cells with the learned potential PET-MAD, 64 runs (154 atoms): 2,962 to 6,970 s each on 4 vCPUs (AMD EPYC).", "r²SCAN relaxation in our DFT code, 128 runs (154 atoms): 125 to 928 s each on 16 vCPUs (AMD EPYC, Intel Xeon).", "HSE06 single point in our DFT code, 4 runs (154 atoms): 391 to 704 s each on 16 vCPUs (AMD EPYC, Intel Xeon)."]}